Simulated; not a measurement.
{"formula": "Mn3FePt12", "space_group": "P4/mmm", "property": "orbital make-up of the electronic states", "method": {"name": "r²SCAN, with Löwdin's projections of the states", "program": "our DFT code", "known_error": "In our tests on 61 crystals, our DFT code and VASP agreed within 0.05 eV on a centre and 1 point on a share nine times in ten, but another choice of orbitals often changes a share by 10 to 60% of itself, and typically moves a centre by 0.1 eV, or by 0.3 for an early metal's d and 0.7 for a metal's p."}, "notes": ["Our DFT code projects the states on free atoms' orbitals, made orthogonal by Löwdin's method, and our own script averages over energy, so counts and shares are approximate.", "A shell's centre is the mean energy of the middle 80% of its filled states, over all its element's atoms, and its marks are the means around their 10% and 90% points. Its count includes its share of the bonds, so a formally empty shell has one too.", "Energies are from the Fermi level, and states are counted down to −12 eV. A shell may have gaps between its marks, so its centre is a mean and needn't be a level. Weight in a distant band can pull a mark far out, and the centre too.", "Densities of states are of both spins, and are converged to about 5%, except beside narrow peaks and in dips. Those at the Fermi level are averaged over about 0.1 eV, so beside a steep edge they take in its tail.", "The rest of the states lies in shells that aren't named, such as most elements' outer s, or in no orbital, as between the atoms. Most metals' empty p shells aren't projected on, so their neighbours' counts and shares take in part of that weight.", "These states are calculated without spin–orbit coupling, which would split Pt 5d.", "The remaining notes are on the crystal's structure and ground state.", "r²SCAN puts the magnetic metals Cr, Fe and Co too low in energy beside many of their compounds, so one that has been made can seem unstable, most of all where that element is among its competing phases.", "r²SCAN can give a metal moments that are too large, or that the real one lacks, and can choose the wrong order."], "values": {"filled_shells": {"Mn 3d": {"electrons_per_atom": 5.5, "centre_eV": -2.86, "lower_mark_eV": -5.2, "upper_mark_eV": -0.9}, "Fe 3d": {"electrons_per_atom": 6.4, "centre_eV": -4.17, "lower_mark_eV": -6.2, "upper_mark_eV": -1.4}, "Pt 5d": {"electrons_per_atom": 9.0, "centre_eV": -3.51, "lower_mark_eV": -6.0, "upper_mark_eV": -1.0}}, "states_at_the_fermi_level_per_eV_per_atom": 0.71, "mean_states_per_eV_per_atom_in_ranges_from_the_fermi_level": {"−1.5 to 0 eV": 1.03, "−0.3 to 0 eV": 0.67, "0 to 0.3 eV": 0.62, "0 to 1.5 eV": 0.5}, "shares_at_the_fermi_level_percent": {"Pt 5d": 80, "Mn 3d": 5, "Fe 3d": 3, "the rest": 12}, "states_at_the_fermi_level_per_eV_per_atom_of_its_element": {"Mn 3d": 0.19, "Fe 3d": 0.38, "Pt 5d": 0.76}}, "structure": {"cell": {"a": 3.904, "c": 15.626}, "sites": [["Mn", "1a", 0, 0, 0], ["Mn", "2g", 0, 0, 0.2498], ["Fe", "1b", 0, 0, 0.5], ["Pt", "1c", 0.5, 0.5, 0], ["Pt", "1d", 0.5, 0.5, 0.5], ["Pt", "2h", 0.5, 0.5, 0.2512], ["Pt", "4i", 0, 0.5, 0.1253], ["Pt", "4i", 0, 0.5, 0.3773]], "relaxed_in": "r²SCAN", "starting_structure": "a calculated one from the Alexandria database"}, "ground_state": {"method": "r²SCAN", "program": "our DFT code", "energy_above_hull_meV_per_atom": 2, "magnetic_order": "ferromagnetic"}, "notes_on_the_results": {"notes": ["Within 1.5 eV of the Fermi level the density of states, per eV and atom and averaged over about 0.1 eV, is highest (1.50) at −0.85 eV. Within 1.5 eV of the Fermi level it is lowest (0.17) at the upper end of that range."]}, "run_times": {"this_property": ["Our DFT code, r²SCAN single point with density of states (16 atoms, 243 k-points, 1,445-point k-mesh for the density of states, spin-polarised): 66 s on 16 vCPUs (AMD EPYC)."]}}